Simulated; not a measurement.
{"formula": "Pt2AuZn3", "space_group": "P4/mmm", "property": "plasma frequency and Fermi velocity", "method": {"name": "r²SCAN", "program": "The DFT code and BoltzTraP2 26.3.1", "known_error": "In our tests on 28 metals, its plasma frequencies missed the measured ones by 13% in the median and were mostly too high, most of all in the magnets Fe and FeSn, at 1.7 and 2.6 times the measured."}, "notes": ["BoltzTraP2 interpolated the bands from 540 irreducible k-points. The sums over the Fermi surface are at 300 K, without spin–orbit coupling. The plasma frequency is Drude's, unscreened. All electrons are taken to have one mean free path λ, which isn't calculated. Correlations that make electrons heavier are left out."], "values": {"plasma_frequency_eV": 7.09, "rms_fermi_velocity_1e5_m_per_s": 10.7, "resistivity_times_mean_free_path_1e-16_ohm_m2": 11.5, "lowest_plasma_frequency_eV": 6.47, "highest_plasma_frequency_eV": 8.19, "resistivity_times_mean_free_path_along_best_axis_1e-16_ohm_m2": 9.49, "resistivity_times_mean_free_path_along_worst_axis_1e-16_ohm_m2": 12.8}, "structure": {"cell": {"a": 2.865, "c": 10.721}, "sites": [["Pt", "2g", 0, 0, 0.3377], ["Au", "1a", 0, 0, 0], ["Zn", "1d", 0.5, 0.5, 0.5], ["Zn", "2h", 0.5, 0.5, 0.1797]], "relaxed_in": "r²SCAN", "starting_structure": "a calculated one from the Alexandria database"}, "ground_state": {"method": "r²SCAN", "program": "dft", "energy_above_hull_meV_per_atom": 8, "magnetic_order": "none"}, "notes_on_the_results": {"notes": ["The plasma frequency is 6.47 eV in the ab plane and 8.19 along c, with a root mean square of 7.09. On their own k-mesh, these sums have 0.24 states per eV and atom at the Fermi level.", "The resistivity times λ is 12.8 × 10⁻¹⁶ Ω m² in the ab plane and 9.49 along c, with a harmonic mean of 11.5."]}, "run_times": {"this_property": ["r²SCAN single point with band energies, 4 runs (6 atoms, 484 k-points): from 11 s (bands at 90 k-points) to 27 s (bands at 320 k-points) on 4 vCPUs (AMD EPYC), summing to 79 s.", "r²SCAN single point with band energies (6 atoms, 484 k-points, bands at 540 k-points): 8 s on 16 vCPUs (AMD EPYC).", "BoltzTraP2, band interpolation and Boltzmann transport, 3 runs (6 atoms): from 10 s (7 bands, 90 irreducible k-points) to 20 s (8 bands, 225 irreducible k-points) on 4 vCPUs (AMD EPYC), summing to 47 s.", "Together these used 11 vCPU-minutes."]}}